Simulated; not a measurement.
{"material": "AlN with Sr on 12.5% of the cation sites and Sn on 12.5% of the cation sites, stress-free", "series": ["AlN with 6 X on cation sites and 6 Sn on cation sites, in a cell of 48 formula units, stress-free: the element X changes", "AlN with 6 Sr on cation sites and 6 X on cation sites, in a cell of 48 formula units, stress-free: the element X changes", "AlN with n Sr on cation sites and n Sn on cation sites, in a cell of 48 formula units, stress-free: the number n changes"], "method": "Plane-wave PAW DFT in our DFT code, with static nuclei, in a neutral periodic cell of 48 formula units, Al36Sr6Sn6N48. Structures were searched with the learned potential PET-MAD, which also proposed the steps, and relaxed on r²SCAN+rVV10's forces at the k-point (¼, ¼, ¼). Values in r²SCAN, PBEsol and LDA are each relaxed again in that functional, on its own lattice, and HSE06's are single points on the r²SCAN+rVV10 structures. Energies, gaps and charges are taken on four k-points that include Γ, after a search for lower electronic states, which also tries spin in the main method, and in the others if the gap is narrow. A gap is between the last filled and the first empty level there, a defect's included. The smooth cutoff is centred at 570 eV, or 510 eV in HSE06. The cell's size and c/a are free, and it keeps its hexagonal or cubic shape. The cations are in one fixed quasi-random arrangement. Coordinations are Hoppe's effective ones, with their weighted bond lengths. The layered structure is the wurtzite's own cell, relaxed with each column's mean buckling held at zero, so it needn't be a minimum. Rock salt and zinc blende have a quasi-random arrangement of their own. Two cells' levels are lined up by the mean electrostatic potential at their N atoms. There is no vibrational, surface or interface energy.", "known_errors": ["The checks against measurements give mean differences, for r²SCAN+rVV10 unless another method is named. Our marks were set beforehand. A value's is in brackets, and changes between compositions or stresses have to be within 50% of their size, with 80% going the right way.", "The lattice constant a, against AlScN and GaScN films: 0.8% off on 13 values (mark 1%); the changes are 31% off; 9 of 9 go the right way. This met our marks.", "The ratio c/a, against AlScN, AlBN, GaScN and ZnMgO films: 0.9% off on 20 values (mark 1.5%); the changes are 33% off; 12 of 12 go the right way. This met our marks.", "The HSE06 gap, against AlScN, AlBN, AlYN and ZnMgO films: 12% off on 13 values (mark 10%); the changes are 39% off; 7 of 8 go the right way. This missed our marks.", "The dopant's share past which rock salt is lower than wurtzite, against where it first appears in films: 33% off on 4 values (mark 25%). This missed our marks. It's 49% against 35 to 40% in AlScN, 37% against 58% in ZnMgO, and 19% against 30% in AlCrN.", "Other dopants weren't checked, nor the effects of vacancies or strain.", "VASP's r²SCAN+rVV10 differs by 1% on 7 energies (of 339 meV per formula unit on average).", "In undoped crystals, on 33 energies (of 350 meV per formula unit on average), the differences from the RPA are 3% for r²SCAN+rVV10, 5% for r²SCAN, 9% for PBEsol, 6% for LDA and 4% for HSE06.", "A doped cell's stress-free phases are searched twice, the second time harder. So a lower form may remain.", "Another quasi-random arrangement of the dopants changed 36 energies between phases by 5% on average, and 27 meV per formula unit at most."], "energy_over_the_wurtzite_phase_meV_per_formula_unit": {"layered hexagonal (held flat)": {"r²SCAN+rVV10": 276.0, "r²SCAN": 284.7, "PBEsol": 233.4, "LDA": 234.2, "HSE06": 273.2, "methods_agree_on_the_sign": "yes"}, "zinc blende": {"r²SCAN+rVV10": 41.1, "r²SCAN": 41.8, "PBEsol": 37.4, "LDA": 37.3, "HSE06": 44.3, "methods_agree_on_the_sign": "yes"}}, "lowest_of_these": {"r²SCAN+rVV10": "wurtzite", "r²SCAN": "wurtzite", "PBEsol": "wurtzite", "LDA": "wurtzite", "HSE06": "wurtzite"}, "changes": {"from": "AlN, stress-free", "the layered hexagonal (held flat) phase's energy over the wurtzite phase's, in meV per formula unit": {"r²SCAN+rVV10": 58.6, "r²SCAN": 57.3, "PBEsol": 48.7, "LDA": 53.0, "HSE06": 57.3, "methods_agree_on_the_sign": "yes"}, "the zinc blende phase's energy over the wurtzite phase's, in meV per formula unit": {"r²SCAN+rVV10": -6.8, "r²SCAN": -6.5, "PBEsol": -7.1, "LDA": -7.8, "HSE06": -8.0, "methods_agree_on_the_sign": "yes"}, "the wurtzite phase's gap, in eV": {"r²SCAN+rVV10": -3.77, "r²SCAN": -3.77, "PBEsol": -3.38, "LDA": -3.56, "HSE06": -3.72, "methods_agree_on_the_sign": "yes"}, "the wurtzite phase's last filled and first empty levels, in eV": {"HSE06": [1.74, -1.97]}}, "phases": {"wurtzite": {"search": "PET-MAD relaxed 51 starts, of which 51 kept this phase, and r²SCAN+rVV10 refined 2.", "r²SCAN+rVV10": {"a_A": 3.258, "c_A": 5.21, "c_over_a": 1.599, "mean_u": 0.3823, "least_and_most_buckling_of_a_column_A": [0.2, 0.82], "volume_per_cation_site_A3": 23.95, "by_element": {"Al": {"coordination": 3.9, "bond_A": 1.908, "bader_charge_e": 2.49}, "Sn": {"coordination": 4.0, "bond_A": 2.073, "bader_charge_e": 1.99}, "Sr": {"coordination": 4.1, "bond_A": 2.388, "bader_charge_e": 1.41}, "N": {"coordination": 3.5, "bond_A": 1.93, "bader_charge_e": -2.29}}}, "r²SCAN": {"a_A": 3.264, "c_A": 5.22}, "PBEsol": {"a_A": 3.264, "c_A": 5.215}, "LDA": {"a_A": 3.237, "c_A": 5.172}, "gap_eV": {"r²SCAN+rVV10": 1.12, "r²SCAN": 1.13, "PBEsol": 0.73, "LDA": 0.86, "HSE06": 1.91}}, "layered hexagonal (held flat)": {"r²SCAN+rVV10": {"a_A": 3.503, "c_A": 4.314, "c_over_a": 1.232, "mean_u": 0.5, "least_and_most_buckling_of_a_column_A": [0.0, 0.0], "volume_per_cation_site_A3": 22.92, "by_element": {"Al": {"coordination": 4.3, "bond_A": 1.967, "bader_charge_e": 2.5}, "Sn": {"coordination": 4.7, "bond_A": 2.106, "bader_charge_e": 2.1}, "Sr": {"coordination": 4.9, "bond_A": 2.401, "bader_charge_e": 1.41}, "N": {"coordination": 4.0, "bond_A": 1.991, "bader_charge_e": -2.31}}}, "r²SCAN": {"a_A": 3.509, "c_A": 4.323}, "PBEsol": {"a_A": 3.512, "c_A": 4.312}, "LDA": {"a_A": 3.484, "c_A": 4.272}, "gap_eV": {"r²SCAN+rVV10": 1.8, "r²SCAN": 1.82, "PBEsol": 1.37, "LDA": 1.5, "HSE06": 2.58}, "last_filled_and_first_empty_levels'_shifts_from_the_wurtzite_phase_eV": {"HSE06": [-0.36, 0.31]}}, "rock salt": {"search": "PET-MAD relaxed 59 starts, of which 47 kept this phase, and r²SCAN+rVV10 refined 3.", "not_found": "In r²SCAN+rVV10 it distorted past our own limit of 0.40 Å rms. It ended 0.41 Å rms from that lattice's sites. That end lies at +425.7 meV per formula unit from the wurtzite phase."}, "zinc blende": {"search": "PET-MAD relaxed 51 starts, of which 51 kept this phase, and r²SCAN+rVV10 refined 2.", "r²SCAN+rVV10": {"a_A": 4.574, "volume_per_cation_site_A3": 23.92, "by_element": {"Al": {"coordination": 3.9, "bond_A": 1.912, "bader_charge_e": 2.48}, "Sn": {"coordination": 4.0, "bond_A": 2.065, "bader_charge_e": 1.95}, "Sr": {"coordination": 4.0, "bond_A": 2.376, "bader_charge_e": 1.41}, "N": {"coordination": 3.5, "bond_A": 1.931, "bader_charge_e": -2.28}}}, "r²SCAN": {"a_A": 4.581}, "PBEsol": {"a_A": 4.581}, "LDA": {"a_A": 4.543}, "gap_eV": {"r²SCAN+rVV10": 1.51, "r²SCAN": 1.51, "PBEsol": 1.07, "LDA": 1.19, "HSE06": 2.31}, "last_filled_and_first_empty_levels'_shifts_from_the_wurtzite_phase_eV": {"HSE06": [-0.38, 0.01]}}}, "r²SCAN+rVV10_structure_of_the_wurtzite_phase": {"cell_A": [[9.774, 0.0, 0.0], [0.0, 11.286, 0.0], [0.0, 0.0, 10.42]], "fractional_positions": {"Al": "0.9955 0.9991 0.9944; 0.1555 0.2577 0.0055; 0.9984 0.1620 0.2475; 0.1590 0.4118 0.2522; 0.9941 0.0000 0.5004; 0.1490 0.2614 0.4954; 0.9891 0.1704 0.7431; 0.1481 0.4163 0.7463; 0.9980 0.4982 0.9943; 0.9972 0.6700 0.2585; 0.1582 0.9262 0.2625; 0.9921 0.5037 0.5084; 0.1464 0.7550 0.5014; 0.9894 0.6654 0.7418; 0.1531 0.9083 0.7425; 0.3249 0.1760 0.2585; 0.5027 0.4129 0.2568; 0.5069 0.2512 0.4882; 0.3240 0.4915 0.0180; 0.5139 0.7353 0.0019; 0.5104 0.9259 0.2678; 0.5181 0.7503 0.5009; 0.5155 0.8969 0.7404; 0.8362 0.2545 0.9870; 0.6725 0.1590 0.2604; 0.6775 0.9959 0.5022; 0.8342 0.2450 0.5040; 0.6706 0.1643 0.7311; 0.8385 0.4167 0.7464; 0.6749 0.5011 0.0012; 0.8352 0.7492 0.9892; 0.8383 0.9235 0.2575; 0.6788 0.5026 0.5080; 0.8372 0.7543 0.5073; 0.6836 0.6675 0.7452; 0.8442 0.9138 0.7460", "Sn": "0.1485 0.7497 0.0020; 0.5041 0.2618 0.0129; 0.3325 0.6692 0.2382; 0.3253 0.4948 0.4971; 0.8413 0.4095 0.2514; 0.6787 0.6732 0.2517", "Sr": "0.3438 0.9892 0.9974; 0.3369 0.0072 0.4970; 0.3156 0.1562 0.7404; 0.5077 0.4056 0.7519; 0.3361 0.6888 0.7627; 0.6684 0.0020 0.9852", "N": "0.9993 0.0026 0.1849; 0.1528 0.2534 0.1914; 0.9943 0.1652 0.4325; 0.1395 0.4226 0.4304; 0.0004 0.0083 0.6851; 0.1215 0.2679 0.6730; 0.9969 0.1673 0.9357; 0.1601 0.4207 0.9432; 0.0082 0.5092 0.1835; 0.1503 0.7602 0.2023; 0.9901 0.6615 0.4388; 0.1313 0.9051 0.4340; 0.9935 0.5038 0.6914; 0.1257 0.7567 0.6765; 0.9869 0.6540 0.9322; 0.1389 0.9113 0.9263; 0.3338 0.0042 0.2383; 0.5087 0.2482 0.2131; 0.3241 0.2186 0.4316; 0.5191 0.4232 0.4398; 0.3342 0.9439 0.7178; 0.5195 0.2204 0.6554; 0.3228 0.1981 0.9649; 0.4994 0.4402 0.9823; 0.3294 0.4825 0.2078; 0.5093 0.7644 0.1870; 0.3334 0.6792 0.4439; 0.5369 0.9002 0.4388; 0.3007 0.4890 0.6853; 0.5427 0.7456 0.6705; 0.3330 0.6570 0.0067; 0.5131 0.8652 0.9122; 0.6726 0.0005 0.2158; 0.8318 0.2386 0.1789; 0.6764 0.1650 0.4384; 0.8353 0.4123 0.4493; 0.6800 0.9967 0.6928; 0.8302 0.2524 0.6866; 0.6709 0.2056 0.9125; 0.8370 0.4182 0.9422; 0.6655 0.4966 0.1893; 0.8490 0.7587 0.1824; 0.6793 0.6620 0.4453; 0.8374 0.9144 0.4430; 0.7017 0.5134 0.6825; 0.8370 0.7531 0.6891; 0.6778 0.6571 0.9446; 0.8609 0.8996 0.9263"}}, "run_times": ["one phase's search with PET-MAD, and its r²SCAN+rVV10 relaxations in our DFT code, 6 runs (96 atoms): 182 to 387 s each on 8 vCPUs (AMD EPYC 9755, Intel Xeon).", "one route's r²SCAN+rVV10 relaxations and elastic bands in our DFT code, with starts and steps from PET-MAD (96 atoms): 1,802 s on 8 vCPUs (AMD EPYC 9755).", "r²SCAN+rVV10 single points in our DFT code, with a search for lower electronic states and Bader charges (96 atoms): 489 s on 8 vCPUs (AMD EPYC 9755).", "the phases, bands and saddle relaxed again in r²SCAN, in our DFT code, with steps from PET-MAD (96 atoms): 466 s on 8 vCPUs (AMD EPYC 9755).", "r²SCAN single points in our DFT code, with a search for lower electronic states (96 atoms): 99 s on 8 vCPUs (AMD EPYC 9755).", "the phases, bands and saddle relaxed again in PBEsol, in our DFT code, with steps from PET-MAD (96 atoms): 467 s on 8 vCPUs (AMD EPYC 9755).", "PBEsol single points in our DFT code, with a search for lower electronic states (96 atoms): 59 s on 8 vCPUs (AMD EPYC 9755).", "the phases, bands and saddle relaxed again in LDA, in our DFT code, with steps from PET-MAD (96 atoms): 338 s on 8 vCPUs (AMD EPYC 9755).", "LDA single points in our DFT code, with a search for lower electronic states (96 atoms): 67 s on 8 vCPUs (AMD EPYC 9755).", "HSE06 single points in our DFT code, with a search for lower electronic states (96 atoms): 57 s on one H100."]}